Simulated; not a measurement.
{"step": "Pt(CH3)3(Cp)* → Pt(cyclo[CCHCHCHCH])(CH3)3* + H*", "covered_by": "Cl*, 9 in the cell, or 5.7 a nm²", "abbreviations": {"Cp": "cyclopentadienyl, C5H5"}, "face": "PtSi(011)", "about": "Part of a network of reactions for the thermal atomic layer deposition of PtSi on itself. The slab was cut from the crystal at rev-vdW-DF2's lattice (a = 5.657, b = 3.626, c = 5.967 Å), and is 8.2 Å thick, with its lowest 50% of atoms held and Si outermost. In rev-vdW-DF2 it had the lowest surface energy of 37 endings of 9 low-index faces that aren't polar, each in its smallest cell, at chemical potentials midway between those of the film's equilibria with its two neighbouring solids. In rev-vdW-DF2's tests of this slab with Cl, CO and an adatom, a finer k-mesh than the energies' moved an energy of adsorption by up to 0.02 eV (1.4%), and more held layers by 0.11 eV (9.7%), where the percentages are of those energies' mean size.", "method": "Plane-wave PAW DFT in our DFT code. rev-vdW-DF2 made the structures and vibrations, from starts that learned potentials proposed, and r²SCAN+rVV10, optB88-vdW and RPBE are single points on those structures. optB88-vdW is close kin to rev-vdW-DF2, so their agreement shows little. RPBE has no dispersion, so it binds large fragments too weakly, to the slab and to each other. A star marks what is adsorbed. Energies are electronic, with no zero-point energy unless they say so. PET-MAD ran with D3 dispersion. The slab is Pt48Si48, with its lowest 48 atoms held, in a cell of 1.58 nm² by 27.5 Å, with a dipole correction. Its k-mesh is 2×2 shifted for structures and 2×2 shifted for energies, which are extrapolated from a Gaussian smearing of 0.2 eV. Each energy had a search for lower electronic states. rev-vdW-DF2's also tested for a magnet, and the other methods have spin only where it found one. In a bond or a structure the slab's atoms are marked (s) and the layer's (l), and z is from the slab's highest atom under the layer alone. Atoms count as bonded within 1.22 times the sum of their covalent radii plus 0.1 Å, and hollows of different stacking aren't told apart. Wavenumbers are with the slab held still, so by the reduced mass the stretch of a bond to one of its atoms is too low, by up to about half where that atom is much the lighter. The layer is held still too, so the stretch of a heavy atom's bond to one of its light atoms can be several times too low. The layer's copies are spectators, and whatever the equation names is added to them. Every structure has that same count, which stay whole on the slab but are arranged anew, and its energy is taken against the layer alone, as its own search arranged it, which needn't be the lowest way. What is added can squeeze the spectators into the rest of a small cell, which can cost more than on a wide face at this coverage. Only a metal atom that is added, bare or in a complex, may bond to spectators, and not if one of its ligands is their like. Any other bond to one counts as another species, and so as another step. Whether such a layer would form, or last at a process's temperature, isn't tested here. Each reactant and product is at its lowest found, in a cell of its own with the whole layer. But Pt(CH3)3(Cp)* was sought by landing the free molecule, so a lower form may lie behind a barrier. A path may pass through such a form, and the values still count from the given one.", "the_layer_alone_in_rev-vdW-DF2": {"copies_by_their_bonds": {"Cl to 1 Si": 8, "Cl to 1 Pt and 1 Si": 1}}, "search": "The learned potential PET-MAD began 18 scans and 40 guesses with the bonds half made, tried tops in 112 further arrangements of the spectators, and refined the lowest. A further search put DFT's top on the clean face among the spectators. DFT tried only the lowest few paths, and a lower one may exist. Moves between sites, of the spectators too, are taken to be faster than the step.", "known_errors": ["Against 15 barriers of small molecules on Ru, Rh, Ir and NiAl, derived from measurements (three are those of functionals that match molecular beams, one of them RPBE), the mean absolute error was 0.41 eV (46% of the mean size) in rev-vdW-DF2, 0.50 (55%) in r²SCAN+rVV10, 0.35 (39%) in optB88-vdW and 0.16 (18%) in RPBE. On average rev-vdW-DF2 put the 7 from the gas 0.56 eV (77%) too low, the 5 splittings on the surface 0.29 eV (31%) too low and the 3 recombinations 0.28 eV (22%) too high. In rev-vdW-DF2, 29 differences between them of over 0.2 eV (0.87 on average) were 58% off, and 86% had the right sign. So rev-vdW-DF2 missed our pass mark (0.2 eV and 25%, with differences under 50% off and 85% right in sign). RPBE met it. Trends between faces are barely tested. No measured case had a halogen, a precursor or a large ligand, or was on Mo or a silicide.", "In all 26 whole reactions that were checked against tabulated enthalpies (of metal halides, carbonyls and RuO₄), all four methods put the way from the gaseous precursor to the film too far uphill, by a mean 1.6 to 1.9 eV a molecule (47% to 57% of the mean size). Their spread doesn't show this error, and how it's shared among the steps is unknown.", "That check is of clean faces. Among spectators only two values were checked, water's binding among O on Ru and CO's barrier to burning among O on Rh (with 0.44 of a layer, against the measured 0.5), and the mean absolute error was 0.18 eV (20% of the mean size) in rev-vdW-DF2, 0.33 (37%) in r²SCAN+rVV10, 0.18 (21%) in optB88-vdW and 0.27 (30%) in RPBE. These are too few for a pass.", "A lower arrangement may exist. A fragment that is no step's reactant has seldom had such a start.", "Of 161 random states and tops on covered faces, a search twice as long from another seed found one lower by over 0.1 eV for 29 (18%), by 1.12 eV at most, and only a higher one for 25. It found one for 1 of the 2 that had none.", "In 14 random cases with no spin in the narrower cells, VASP's r²SCAN+rVV10 gave the saddles' heights over their two ends within 0.008 eV of this program's on average (1.0% of their mean size), and 0.04 eV at worst."], "outcome": "The top is a saddle that was converged on DFT's forces, with a negative curvature along its mode. DFT relaxations from its two sides gave the structures before and after it. Those could stop at 0.05 eV/Å, so either may be a shelf and no true minimum.", "top_above_the_reactants_eV": {"covered": {"rev-vdW-DF2": 1.32, "r²SCAN+rVV10": 1.34, "optB88-vdW": 1.31, "RPBE": 2.52, "range": "1.21 eV, 75% of their mean size (0.03 eV without RPBE)"}, "clean": {"rev-vdW-DF2": 0.64, "r²SCAN+rVV10": 0.65, "optB88-vdW": 0.68, "RPBE": 0.96}}, "top_above_the_free_molecule_eV": {"covered": {"rev-vdW-DF2": 0.89, "r²SCAN+rVV10": 0.85, "optB88-vdW": 0.7, "RPBE": 2.78, "range": "2.08 eV, 159% of their mean size (0.19 eV without RPBE)", "signs": "agree"}, "clean": {"rev-vdW-DF2": -0.19, "r²SCAN+rVV10": -0.41, "optB88-vdW": -0.23, "RPBE": 1.08}}, "rise_of_the_top_from_the_clean_face_eV": {"rev-vdW-DF2": 1.08, "r²SCAN+rVV10": 1.26, "optB88-vdW": 0.93, "RPBE": 1.7, "range": "0.77 eV, 62% of their mean size (0.33 eV without RPBE)", "signs": "agree"}, "rates": {"about": "By transition-state theory, at kT/h over the highest in free energy of the top and the two sides, with no tunnelling, diffusion or count of equivalent paths. Where two fragments meet, a constant is per site, and is to be multiplied by both coverages. The adsorbate's atoms vibrate harmonically on a rigid slab, with imaginary modes and those under 50 cm⁻¹ raised to that, which understates the entropy of what is loosely bound. They leave out the layer's own vibrations and the entropy of its arrangements. The products apart have no energy here, so no rise to them is counted.", "°C": [200, 300, 400], "forward": {"rev-vdW-DF2_zero_point_change_to_the_top_eV": -0.15, "rev-vdW-DF2_prefactor_over_the_top_at_300_°C_per_s": "4.6e+11", "log10_rate_constant_per_s": {"rev-vdW-DF2": [-0.8, 1.4, 2.9], "r²SCAN+rVV10": [-1.0, 1.2, 2.8], "optB88-vdW": [-0.7, 1.5, 3.0], "RPBE": [-13.6, -9.2, -6.0], "range": [12.9, 10.7, 9.0], "range_without_RPBE": [0.3, 0.3, 0.2]}}, "from_the_gas": {"about": "Of an ideal gas that is trapped at every collision, and then either leaves or takes this step, on 15 sites a nm². It assumes a free way to where the path begins, which may be a ready hole in the layer, so the real chance may be orders of magnitude lower.", "collisions_per_site_and_s_at_10_Pa": [4600.0, 4200.0, 3900.0], "log10_chance_per_collision_if_the_way_in_is_free": {"rev-vdW-DF2": [-14.7, -13.1, -11.9], "r²SCAN+rVV10": [-14.2, -12.7, -11.6], "optB88-vdW": [-12.7, -11.4, -10.5], "RPBE": [-34.7, -29.6, -26.0], "range": [22.0, 18.2, 15.5], "range_without_RPBE": [2.0, 1.7, 1.4]}}}, "in_rev-vdW-DF2": {"apart": {"Pt(CH3)3(Cp)*": "it lies clear of the slab"}, "along_the_path": {"before": {"eV_against_the_top_on_the_structures_mesh": -0.79, "parting_C16–H17_Å": 1.12, "bonded": "C to 1 Si; Pt to a spectator's Cl"}, "top": {"eV_against_the_top_on_the_structures_mesh": 0.0, "parting_C16–H17_Å": 1.44, "bonded": "C to 1 Si; H to 1 Pt"}, "after": {"eV_against_the_top_on_the_structures_mesh": -0.37, "parting_C16–H17_Å": 2.5, "bonded": "C to 1 Si; H to 1 Pt"}}, "at_the_top": {"bonds_to_the_slab_Å": {"C16–Si(s)": [1.92], "H17–Pt(s)": [1.83]}, "own_bonds_Å": {"Pt1–C2": 2.07, "Pt1–C6": 2.06, "Pt1–C10": 2.06, "Pt1–C14": 2.44, "C14–C16": 1.48, "Pt1–C18": 2.33, "C16–C18": 1.47, "Pt1–C20": 2.31, "C18–C20": 1.41, "Pt1–C22": 2.36, "C14–C22": 1.4, "C20–C22": 1.44}, "bader_charge_e": -0.23, "bader_charges_e": {"Pt1": 0.48, "C2": -0.04, "C6": -0.09, "C10": -0.09, "C14": -0.07, "C16": -0.76, "C18": -0.09, "C20": -0.09, "C22": -0.05}, "work_function_eV": {"the_layer_alone": 5.52, "with_it": 4.87}, "wavenumbers_cm-1": "628i 27 37 49 58 66 103 128 137 150 168 208 221 233 246 260 275 305 350 539 542 549 556 635 766 792 807 811 817 828 837 854 858 863 872 879 904 961 996 1037 1050 1102 1131 1206 1216 1248 1249 1352 1376 1397 1402 1404 1417 1421 1426 1427 2942 2946 2957 3029 3036 3039 3044 3057 3070 3089 3137 3154 3172", "to_the_nearest_spectators_Å": ["H15–Cl(l) 2.49", "H21–Cl(l) 2.65", "H8–Cl(l) 2.80"], "structure_Å": "Pt1 0.00 0.00 3.60; C2 0.98 -0.40 5.38; H3 1.15 0.55 5.90; H4 0.38 -1.08 6.00; H5 1.93 -0.88 5.10; C6 -0.92 -1.84 3.81; H7 -0.16 -2.56 4.14; H8 -1.29 -2.13 2.82; H9 -1.75 -1.81 4.53; C10 -1.46 0.74 4.86; H11 -2.42 0.58 4.35; H12 -1.28 1.81 5.00; H13 -1.48 0.23 5.83; C14 0.79 1.92 2.32; H15 0.57 2.95 2.57; C16 0.13 1.14 1.25; H17 0.81 1.66 0.10; C18 0.72 -0.20 1.39; H19 0.42 -1.08 0.83; C20 1.85 -0.13 2.22; H21 2.57 -0.93 2.40; C22 1.88 1.19 2.81; H23 2.63 1.57 3.50; Si(s) -1.52 1.72 0.45; Pt(s) 1.33 2.46 -1.47; Cl(l) 0.06 5.17 1.55; Cl(l) 4.74 -2.17 1.53; Cl(l) -3.57 -1.12 1.56"}}, "notes": ["Pt(CH3)3(Cp)* is bound differently on the clean face (C to 1 Si), so the two faces' values are of unlike states.", "In RPBE the reactant lies above the free molecule at this structure, so barriers and rates from that state mean little there."], "doubts": ["Some of these results are doubtful; see the notes after them."], "notes_on_the_results": {"doubts": ["Pt(CH3)3(Cp)*, with the layer, moves an atom of the slab by about 0.78 Å, so it doesn't simply lie on the face as that was cut.", "The top, with the layer, moves an atom of the slab by about 1.48 Å, so it doesn't simply lie on the face as that was cut."]}, "run_times": ["a search for a fragment's layers with the learned potential PET-MAD (120 atoms): 2,849 s on 16 vCPUs (AMD EPYC).", "anneals by molecular dynamics, and relaxations with a learned potential, and not DFT (105 atoms): 107 s on one shared H100.", "relaxations with a learned potential, and not DFT (105 atoms): 1 s on one shared H100.", "rev-vdW-DF2 relaxation of a slab in our DFT code, 3 runs (105 atoms): 108 to 492 s each on 16 vCPUs (AMD EPYC, Intel Xeon).", "rev-vdW-DF2 single point on a slab in our DFT code, with a search for lower electronic states, 4 runs (105 to 128 atoms): 89 to 600 s each on 16 vCPUs (AMD EPYC, Intel Xeon).", "a search for a fragment's poses with the learned potential PET-MAD (119 atoms): 1,479 s on 16 vCPUs (Intel Xeon).", "a search for a step's saddles with the learned potential PET-MAD, 3 runs (119 to 128 atoms): 1,335 to 3,192 s each on 16 vCPUs (AMD EPYC, Intel Xeon).", "a search for a fragment's poses among spectators with the learned potential PET-MAD (128 atoms): 4,117 s on 16 vCPUs (Intel Xeon).", "rev-vdW-DF2 search for a saddle and its ends in our DFT code, with the learned potential PET-MAD choosing the steps, 3 runs (128 atoms): 833 to 2,063 s each on 16 vCPUs (AMD EPYC, Intel Xeon).", "r²SCAN+rVV10 single point on a slab in our DFT code, with a search for lower electronic states, 2 runs (105 to 128 atoms): 147 to 372 s each on 16 vCPUs (AMD EPYC, Intel Xeon).", "optB88-vdW single point on a slab in our DFT code, with a search for lower electronic states, 2 runs (105 to 128 atoms): 31 to 76 s each on 16 vCPUs (AMD EPYC, Intel Xeon).", "RPBE single point on a slab in our DFT code, with a search for lower electronic states, 2 runs (105 to 128 atoms): 33 to 84 s each on 16 vCPUs (AMD EPYC, Intel Xeon).", "rev-vdW-DF2 force constants of an adsorbate by finite differences in our DFT code, 4 runs (128 atoms): 976 to 1,449 s each on 16 vCPUs (AMD EPYC, Intel Xeon)."]}